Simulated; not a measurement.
{"formula": "Ag3AsSe3", "space_group": "R3c", "property": "dielectric response", "method": {"name": "r²SCAN perturbation theory, at 0 K", "program": "dft", "known_error": "In our tests against measurements, in r²SCAN, electronic permittivities over 5, in transition metals' compounds, were typically 16% too high (12 crystals)."}, "notes": ["In our tests on crystals that have gaps under 1.5 eV and no Pb or Bi, the electronic permittivity was up to 40% off.", "The indices and the reflectance, at normal incidence, hold well below the gap and above the vibrations, and the polarisability is by Clausius and Mossotti's relation. A single permittivity is a mean over directions, and the single index and the reflectance follow from the mean electronic permittivity. The principal indices are listed lowest first, and the birefringence is their spread.", "Tensors have x along a and y in the plane of a and b, and a Born tensor is that of the atom at its site's listed position, with a row for each direction of the field.", "The listed frequencies are harmonic, at Γ and transverse, with each degenerate set given once, and a negative one is imaginary. Stability away from Γ wasn't calculated.", "The remaining notes are on the crystal's structure and ground state.", "A real form can lie above another if it is made at high pressure or temperature. DFT can also misrank two forms, as r²SCAN puts rutile above anatase, and hcp Co above bcc.", "r²SCAN puts Cu's and Ag's filled d levels too high, so such a compound's gap is typically 0.6 to 1.1 eV too narrow, and can close."], "caution": "Some of these results are doubtful; see the notes after them.", "values": {"static_permittivity": null, "electronic_permittivity": 8.93, "ionic_permittivity": null, "refractive_index": 2.99, "principal_refractive_indices": [2.733, 3.108, 3.108], "birefringence": 0.376, "reflectance_below_the_gap": 0.249, "electronic_polarisability_Å3_per_formula_unit": 29.0, "static_permittivity_tensor": null, "electronic_permittivity_tensor": [[9.66, 0, 0], [0, 9.66, 0], [0, 0, 7.47]], "born_charges_e": [{"site": "Ag", "mean": 1.02, "tensor": [[0.98, -0.06, 0.25], [-0.08, 1.18, -0.03], [0.17, 0.12, 0.91]]}, {"site": "As", "mean": 1.56, "tensor": [[2.07, -0.25, 0], [0.25, 2.07, 0], [0, 0, 0.54]]}, {"site": "Se", "mean": -1.54, "tensor": [[-1.3, -0.03, 0.03], [-0.04, -2.23, -0.64], [0.13, -0.22, -1.09]]}], "infrared_active_frequencies_cm-1": [-6, 24, 27, 30, 32, 33, 53, 80, 92, 114, 133, 143, 145, 183, 195, 199, 227, 231, 241], "permittivity_that_each_adds": null, "other_optical_frequencies_cm-1": [-12, 37, 52, 122, 151, 183, 248], "highest_polar_longitudinal_frequency_cm-1": 244}, "structure": {"cell": {"a": 11.389, "c": 8.957}, "sites": [["Ag", "18b", 0.0306, 0.4071, 0], ["As", "6a", 0, 0, 0.1219], ["Se", "18b", 0.2132, 0.4517, 0.6569]], "relaxed_in": "r²SCAN", "starting_structure": "a measured one from the Crystallography Open Database"}, "ground_state": {"method": "r²SCAN", "program": "dft", "energy_above_hull_meV_per_atom": 18, "magnetic_order": "none"}, "notes_on_the_results": {"notes": ["The least direct gap is only 1.44 eV in r²SCAN, whose gaps are usually too narrow, so the electronic permittivity and the figures that follow from it may be too large. In our tests r²SCAN's ε∞ was 7% above measurement in GaAs, but 29% in Cu₂O, whose band edge has d states.", "The static permittivity is too unsure to count as a result. A polar vibration, at 6i cm⁻¹, is too near zero to tell whether the crystal would distort, since for such a vibration a real frequency under 20 cm⁻¹ can't be told from an imaginary one. From the electrons and the real vibrations alone, the static permittivity would be 16.4 in the plane of a and b and 14.3 along c, with a mean of 15.7.", "The lowest optical vibration's kinetic energy is 98% Ag, and the highest one's 52% Se and 46% As.", "The remaining notes are on the crystal's structure and ground state.", "The crystal lies 18 meV per atom above another structure of this formula, in space group Pnma."]}, "run_times": {"this_property": ["r²SCAN DFPT Γ-point phonons, permittivity and Born charges with their ground state (14 atoms, 80 k-points, further k-points of its own for the field's response): 2.1 min on 16 vCPUs (AMD EPYC).", "r²SCAN DFPT Γ-point phonons with their ground state (14 atoms, 7×7×7 k-mesh): 3.7 min on 16 vCPUs (AMD EPYC).", "Together these used 92 vCPU-minutes."]}}